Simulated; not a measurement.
{"formula": "IrPd2In3", "space_group": "Cmmm", "property": "Mössbauer parameters", "of": {"nucleus": "193Ir"}, "method": {"name": "r²SCAN", "program": "dft", "known_error": "These runs use's own PAW data, which differ from the ground state's."}, "notes": ["Spin–orbit coupling is left out, which can move the gradients at and beside Ir and In. In our tests it moved some heavy elements' by next to nothing, and Bi's in Bi₂Se₃ by over half."], "structure": {"cell": {"a": 4.544, "b": 13.665, "c": 6.66}, "sites": [["Ir", "4i", 0, 0.3336, 0], ["Pd", "2a", 0, 0, 0], ["Pd", "2d", 0, 0, 0.5], ["Pd", "4j", 0, 0.3364, 0.5], ["In", "4l", 0, 0.5, 0.2457], ["In", "8n", 0, 0.1679, 0.2477]], "relaxed_in": "r²SCAN", "starting_structure": "a calculated one from the Alexandria database"}, "values": {"sites": {"Ir": {"isomer_shift_mm_per_s": -1.27, "quadrupole_splitting_mm_per_s": 0.21, "Vzz_1e21_V_per_m2": 1.35, "asymmetry": 0.24, "Vzz_axis": "along a"}}}, "ground_state": {"method": "r²SCAN", "program": "dft", "energy_above_hull_meV_per_atom": 58, "magnetic_order": "none"}, "notes_on_the_results": {"notes": ["The parameters are for atoms at rest. Velocities are for the γ ray of 73 keV. The splitting has the sign of eQVzz, for the ground level's tabulated quadrupole moment Q of +751 mb (Stone, IAEA, INDC(NDS)-0833, 2021).", "At Ir, a coarser mesh of k-points changes the quadrupole splitting by 0.05 mm/s.", "By Löwdin's projections in the DFT code, Ir's d orbitals hold 8.29 electrons, and dxy + dx²−y² − (dxz + dyz)/2 − dz² is +0.04, with z along the axis of Vzz. These counts move charge from anions to cations, so they compare only between sites with like neighbours, and to about 0.03 electron. A positive imbalance makes Vzz more positive, but uneven p orbitals, which aren't counted, often outweigh it.", "The isomer shift is against Ir metal, from the density at the nucleus by a straight line that is fitted to the measured shifts of 7 sites. So few sites make the known error itself unsure, and five of them are complex ions, which we calculated in salts of our own choice."]}, "run_times": {"this_property": ["r²SCAN single point with electric field gradients (12 atoms, 900 k-points): 72 s on 4 vCPUs (Intel Xeon).", "r²SCAN single point with electric field gradients on a coarser k-mesh as a check (12 atoms, 432 k-points): 77 s on 4 vCPUs (Intel Xeon).", "r²SCAN single point (12 atoms, 432 k-points): 20 s on 16 vCPUs (AMD EPYC).", "Together these used 15 vCPU-minutes."]}}